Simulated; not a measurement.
{"what": "Decomposition of SiI3OC(CH3)(CHC(CH3)(O)) in the gas", "formula": "SiC5H7O2I3", "about": "The first step by which one uncharged molecule falls into two, in the gas, which competes with atomic layer deposition. Routes of several steps, chains of radicals, reactions between molecules and those on surfaces weren't searched, and any of them can be far faster. The molecule is a precursor, a co-reactant or a possible by-product of a cycle that deposits a conductor, and may never have been made. Formulas show which atoms are joined, and no multiple bonds.", "method": {"program": "The DFT code, in Gaussian basis sets, with all electrons and scalar relativity (X2C), but for the values that are marked as in plane waves.", "search": "The learned potential OrbMol-v2 searched each species' shapes, conformers and spins. It also ranked the breaking of every bond outside a ring, and the usual eliminations, in which an atom or group moves through a ring of up to six to another that then leaves. It sought the saddles of up to six with low products. DFT followed the loss of each ligand from a metal, and what the potential found likeliest of the rest. Retro-ene steps, those that break two bonds of a ring, and most within one alkyl group weren't searched.", "structures": "The lowest few forms of each low spin, and the saddles, were relaxed in PBE0-D3(BJ), which also gave the harmonic vibrations. That used x2c-TZVPPall on C and H, and the energies' basis on other atoms.", "energies": "Single points on those structures, each with a search for lower electronic states, in x2c-TZVPPall (quadruple zeta from K on) with added diffuse functions, and with no counterpoise correction. Open shells are unrestricted, and so is a singlet where that lowers it. Each species has the spin that is lowest in ωB97M-V, which is the main method, and a saddle has the molecule's. ωB97M(2) is a double hybrid, which can fail badly for a partly filled d shell.", "CCSD(T)": "On restricted Hartree–Fock orbitals, in x2c-TZVPPall, plus MP2's change on going to x2c-QZVPPall with added diffuse functions. Hf to Hg instead have cc-pwCVTZ-PP and cc-pwCVQZ-PP, with core potentials. The valence is correlated, with any shells just under it. It isn't extrapolated to a complete basis.", "plane_waves": "Four functionals that are used on metals' surfaces are shown for comparison, and enter no rate. They are PAW single points on the same structures and spins, with 10 Å or more between periodic images, and cutoffs centred on 510 or 570 eV. RPBE has no dispersion, and optB88-vdW is close kin to rev-vdW-DF2, so their agreement shows little.", "thermal_terms": "An ideal gas of rigid rotors with unscaled harmonic vibrations, in one conformer. The entropy of modes under about 100 cm⁻¹ is damped by Grimme's formula. All the methods share these terms, and the spin–orbit shift.", "charges_and_bond_orders": "Intrinsic charges come from the DFT code's own form of intrinsic atomic orbitals, and bond orders are Wiberg–Mayer indices in similar orbitals.", "rates": "A channel with a saddle has transition-state theory's rate, with no tunnelling. One without is a rough ceiling, as no path was calculated: the equilibrium constant, times the rate at which its products would rejoin at every collision of hard spheres 5 Å across. That ceiling and kT/h cap every channel. A barrier to rejoining, a change of spin or the need to line up can make the real rate lower by powers of ten. Each is then slowed to 100 Pa of N2 by Lindemann and Hinshelwood's formula, with strong collisions and harmonic states. They're forward rates alone, and an error of 10 kJ/mol changes one 8-fold at 300 °C. The shared entropies' error can be tenfold too, and isn't in the spread."}, "check_against_measurements": "On 36 measured main-group bond enthalpies (nearly all to H, halogens or alkyls, and none of them to Ga or In), ωB97M-V is off by a mean of 10 kJ/mol (3.1%), and passes the marks that were set beforehand. A check on 9 measured activation energies (of β-hydride elimination from alkyls of B, Al and Ga, and of the decay of SiH4, Si2H6 and GeH4) missed its marks, as only 5 gave a saddle in PBE0. With ωB97M-V added for such saddles, 9 of the same cases give one, and ωB97M-V is off by a mean of 10 kJ/mol (6.3%), and most on Si2H6, whose saddle lies under its products. Its changes between like molecules are 83% off, and too few are clear for a verdict. Against 5 measured rates of silanes' and aluminium alkyls' eliminations at high pressure, the rates were off by a mean factor of 18.1 in ωB97M-V, 19.8 in PBE0-D3(BJ) and 86.0 in r²SCAN-D4. As free-energy barriers, in ωB97M-V, 8 differences between them of over 0.2 eV (0.68 on average) were 29% off, and 100% had the right sign. So ωB97M-V missed our pass mark (tenfold, with differences under 50% off and 85% right in sign). No transition metal's rate was checked, nor the slowing at low pressure.", "searched": {"starts_of_the_molecule": 44, "channels_ranked_by_the_learned_potential": 15, "saddles_sought": 3, "saddles_that_it_found": 2}, "doubts": ["A molecule with a ring or a multiple bond often falls apart fastest by a shift of hydrogen, a retro-ene step or its ring's opening, which the total lacks."], "channels": [{"reaction": "SiI3OC(CH3)(CHC(CH3)(O)) → SiI2OC(CH3)(CHC(CH3)(O)) + I", "how": "a covalent bond breaks", "products_less_the_molecule": {"enthalpy_at_298_K_kJ_per_mol": {"ωB97M-V": 128.8, "PBE0-D3(BJ)": 137.2, "r²SCAN-D4": 127.7, "ωB97M(2)": 141.8, "CCSD(T)": 128.6}, "agreement": "They agree on its sign, and span 14 kJ/mol, or 11% of ωB97M-V's.", "the_same_in_plane_waves": {"rev-vdW-DF2": 145.0, "r²SCAN+rVV10": 129.8, "optB88-vdW": 141.3, "RPBE": 111.0}, "spin–orbit_shift_within_those_kJ_per_mol (self-consistent two-component PBE0's)": -29.7, "PBE0-D3(BJ)_entropy_at_298_K_and_1_bar_J_per_mol_K": 129}, "ceiling_on_the_forward_rate_at_300_°C": {"log10_per_s_in_100_Pa_of_N2": {"ωB97M-V": 4.8, "PBE0-D3(BJ)": 4.0, "r²SCAN-D4": 4.8, "ωB97M(2)": 3.6, "CCSD(T)": 4.8}, "in_ωB97M-V": {"at_high_pressure": {"log10_per_s": 4.8, "Arrhenius_energy_kJ_per_mol": 131, "log10_of_the_prefactor_per_s": 16.7}, "log10_of_the_share_of_10_Pa_of_this_reactant_that_this_step_alone_would_split_at_equilibrium": -0.5}}}, {"reaction": "SiI3OC(CH3)(CHC(CH3)(O)) → CH3CCC(CH3)O + SiI3OH", "how": "H moves from C to O through a ring of 4 atoms, and the bond between that O and C breaks", "products_less_the_molecule": {"enthalpy_at_298_K_kJ_per_mol": {"ωB97M-V": 149.2, "PBE0-D3(BJ)": 166.3, "r²SCAN-D4": 161.8, "ωB97M(2)": 142.8, "CCSD(T)": 135.3}, "agreement": "They agree on its sign, and span 31 kJ/mol, or 21% of ωB97M-V's.", "the_same_in_plane_waves": {"rev-vdW-DF2": 157.3, "r²SCAN+rVV10": 168.2, "optB88-vdW": 156.3, "RPBE": 86.9}, "spin–orbit_shift_within_those_kJ_per_mol (self-consistent two-component PBE0's)": 0.9, "PBE0-D3(BJ)_entropy_at_298_K_and_1_bar_J_per_mol_K": 229}, "saddle": {"notes": "It's the lowest of 24 tries with the learned potential, refined in PBE0-D3(BJ). Only the potential's own saddle, which lies close by, was followed downhill to both sides.", "over_the_molecule": {"enthalpy_at_298_K_kJ_per_mol": {"ωB97M-V": 309.9, "PBE0-D3(BJ)": 314.3, "r²SCAN-D4": 297.3, "ωB97M(2)": 308.2, "CCSD(T)": 306.2}, "agreement": "They agree on its sign, and span 17 kJ/mol, or 5% of ωB97M-V's.", "the_same_in_plane_waves": {"rev-vdW-DF2": 284.0, "r²SCAN+rVV10": 301.3, "optB88-vdW": 280.9, "RPBE": 251.8}, "spin–orbit_shift_within_those_kJ_per_mol (self-consistent two-component PBE0's)": 1.2, "PBE0-D3(BJ)_entropy_at_298_K_and_1_bar_J_per_mol_K": 34}, "in_PBE0-D3(BJ)": {"imaginary_wavenumber_cm⁻¹": 1118, "breaking": [{"bond": "C–H", "length_Å": 1.197, "PBE0_order": 0.56}, {"bond": "C–O", "length_Å": 2.251, "PBE0_order": 0.2}], "forming": [{"bond": "O–H", "length_Å": 1.517, "PBE0_order": 0.19}], "atoms_Å": "C 0.000 0.000 0.000; H -0.277 1.025 -0.259; H -0.018 -0.149 1.077; H 1.011 -0.156 -0.386; C -0.923 -0.965 -0.669; O -1.506 -1.858 -0.125; C -1.068 -0.733 -2.142; H -0.241 -0.419 -2.949; C -1.962 -0.621 -3.013; C -3.091 -0.502 -3.877; H -3.965 -0.789 -3.277; H -3.007 -1.184 -4.724; H -3.218 0.521 -4.234; O -0.293 -0.102 -4.432; Si -0.119 1.339 -5.049; I 2.152 1.786 -5.822; I -1.682 1.677 -6.919; I -0.684 3.061 -3.354"}}, "forward_rate_at_300_°C": {"log10_per_s_in_100_Pa_of_N2": {"ωB97M-V": -13.6, "PBE0-D3(BJ)": -14.0, "r²SCAN-D4": -12.4, "ωB97M(2)": -13.4, "CCSD(T)": -13.2}, "in_ωB97M-V": {"at_high_pressure": {"log10_per_s": -13.6, "Arrhenius_energy_kJ_per_mol": 313, "log10_of_the_prefactor_per_s": 14.9}, "log10_of_the_share_of_10_Pa_of_this_reactant_that_this_step_alone_would_split_at_equilibrium": 0.0}}}, {"reaction": "SiI3OC(CH3)(CHC(CH3)(O)) → CH3C(O)CHCCH2 + SiI3OH", "how": "H moves from C to O through a ring of 4 atoms, and the bond between that O and C breaks", "products_less_the_molecule": {"enthalpy_at_298_K_kJ_per_mol": {"ωB97M-V": 134.6, "PBE0-D3(BJ)": 149.0, "r²SCAN-D4": 141.4, "ωB97M(2)": 137.2, "CCSD(T)": 126.9}, "agreement": "They agree on its sign, and span 22 kJ/mol, or 16% of ωB97M-V's.", "the_same_in_plane_waves": {"rev-vdW-DF2": 136.4, "r²SCAN+rVV10": 147.7, "optB88-vdW": 135.5, "RPBE": 72.3}, "spin–orbit_shift_within_those_kJ_per_mol (self-consistent two-component PBE0's)": 0.9, "PBE0-D3(BJ)_entropy_at_298_K_and_1_bar_J_per_mol_K": 211}, "saddle": {"notes": "It's the lowest of 32 tries with the learned potential, refined in PBE0-D3(BJ). Only the potential's own saddle, which lies close by, was followed downhill to both sides.", "over_the_molecule": {"enthalpy_at_298_K_kJ_per_mol": {"ωB97M-V": 306.5, "PBE0-D3(BJ)": 308.5, "r²SCAN-D4": 288.8, "ωB97M(2)": 307.7, "CCSD(T)": 305.3}, "agreement": "They agree on its sign, and span 20 kJ/mol, or 6% of ωB97M-V's.", "the_same_in_plane_waves": {"rev-vdW-DF2": 274.6, "r²SCAN+rVV10": 292.8, "optB88-vdW": 271.3, "RPBE": 244.4}, "spin–orbit_shift_within_those_kJ_per_mol (self-consistent two-component PBE0's)": 1.1, "PBE0-D3(BJ)_entropy_at_298_K_and_1_bar_J_per_mol_K": 28}, "in_PBE0-D3(BJ)": {"imaginary_wavenumber_cm⁻¹": 1014, "breaking": [{"bond": "C–H", "length_Å": 1.195, "PBE0_order": 0.59}, {"bond": "C–O", "length_Å": 2.337, "PBE0_order": 0.17}], "forming": [{"bond": "O–H", "length_Å": 1.55, "PBE0_order": 0.17}], "atoms_Å": "C 0.000 0.000 0.000; H -0.516 0.941 -0.205; H -0.642 -0.675 0.560; H 0.889 0.251 0.585; C 0.416 -0.641 -1.286; O 0.111 -1.749 -1.628; C 1.278 0.266 -2.148; H 1.723 1.156 -1.699; C 1.401 0.051 -3.406; C 1.439 -0.282 -4.739; H 0.501 -0.150 -5.275; H 2.013 -1.173 -4.986; H 2.100 0.696 -4.923; O 2.678 1.879 -4.104; Si 2.172 3.346 -3.871; I 3.449 5.077 -5.019; I -0.199 3.587 -4.528; I 2.250 3.834 -1.435"}}, "forward_rate_at_300_°C": {"log10_per_s_in_100_Pa_of_N2": {"ωB97M-V": -13.6, "PBE0-D3(BJ)": -13.8, "r²SCAN-D4": -12.0, "ωB97M(2)": -13.7, "CCSD(T)": -13.5}, "in_ωB97M-V": {"at_high_pressure": {"log10_per_s": -13.6, "Arrhenius_energy_kJ_per_mol": 308, "log10_of_the_prefactor_per_s": 14.5}, "log10_of_the_share_of_10_Pa_of_this_reactant_that_this_step_alone_would_split_at_equilibrium": 0.0}}}, {"reaction": "SiI3OC(CH3)(CHC(CH3)(O)) → SiIOC(CH3)(CHC(CH3)(O)) + I2", "how": "an elimination", "products_less_the_molecule": {"enthalpy_at_298_K_kJ_per_mol": {"ωB97M-V": 176.5, "PBE0-D3(BJ)": 193.6, "r²SCAN-D4": 197.1, "ωB97M(2)": 186.0, "CCSD(T)": 189.7}, "agreement": "They agree on its sign, and span 21 kJ/mol, or 12% of ωB97M-V's.", "the_same_in_plane_waves": {"rev-vdW-DF2": 162.5, "r²SCAN+rVV10": 199.3, "optB88-vdW": 160.7, "RPBE": 131.5}, "spin–orbit_shift_within_those_kJ_per_mol (self-consistent two-component PBE0's)": -1.8, "PBE0-D3(BJ)_entropy_at_298_K_and_1_bar_J_per_mol_K": 159}, "saddle": "In 48 tries the learned potential found no saddle that joins these, which doesn't show that there is none. It has no rate."}], "these_channels_together": {"conditions": "10 Pa of the vapour in 100 Pa of N2. In ωB97M-V at 300 °C the fastest is SiI3OC(CH3)(CHC(CH3)(O)) → SiI2OC(CH3)(CHC(CH3)(O)) + I, which has only a ceiling. It's for single molecules, with no oligomer counted.", "fastest_of_them_at_300_°C": "the same in every method", "log10_of_the_ceiling_on_the_forward_rate_per_s": {"100 °C": {"ωB97M-V": -1.6, "PBE0-D3(BJ)": -2.7, "r²SCAN-D4": -1.4, "ωB97M(2)": -3.4, "CCSD(T)": -1.5}, "200 °C": {"ωB97M-V": 2.3, "PBE0-D3(BJ)": 1.4, "r²SCAN-D4": 2.4, "ωB97M(2)": 0.9, "CCSD(T)": 2.3}, "300 °C": {"ωB97M-V": 4.8, "PBE0-D3(BJ)": 4.0, "r²SCAN-D4": 4.8, "ωB97M(2)": 3.6, "CCSD(T)": 4.8}, "400 °C": {"ωB97M-V": 6.1, "PBE0-D3(BJ)": 5.7, "r²SCAN-D4": 6.2, "ωB97M(2)": 5.5, "CCSD(T)": 6.1}}, "spread_across_methods_in_powers_of_ten": {"100 °C": 2.0, "200 °C": 1.5, "300 °C": 1.2, "400 °C": 0.7}, "°C_at_which_the_ceiling_on_the_forward_rate_reaches_0.01_per_s": {"ωB97M-V": 90, "PBE0-D3(BJ)": 115, "r²SCAN-D4": 90, "ωB97M(2)": 130, "CCSD(T)": 90}, "°C_at_which_SiI3OC(CH3)(CHC(CH3)(O)) → SiI2OC(CH3)(CHC(CH3)(O)) + I_alone_would_split_1%_of_10_Pa_of_its_reactant_at_equilibrium": {"ωB97M-V": 180, "PBE0-D3(BJ)": 205, "r²SCAN-D4": 175, "ωB97M(2)": 225, "CCSD(T)": 180}}, "species": [{"species": "SiI3OC(CH3)(CHC(CH3)(O))", "spin_in_ωB97M-V": "singlet", "in_PBE0-D3(BJ)": {"bond_lengths_Å": {"C–H": [1.08, 1.09], "C–C": [1.37, 1.4, 1.48], "C–O": [1.27, 1.3], "Si–O": [1.73], "Si–I": [2.47, 2.49, 2.56]}, "further_contact_that_closes_a_ring_Å": {"Si–O": 1.85}, "dipole_moment_D": 8.38, "highest_filled_level_eV": -6.39, "orbital_gap_eV": 3.56, "zero_point_energy_kJ_per_mol": 307.4, "entropy_at_298_K_J_per_mol_K": 533, "atoms_Å": "C 0.000 0.000 0.000; H 1.067 0.058 0.224; H -0.486 0.794 0.571; H -0.392 -0.968 0.304; C -0.207 0.254 -1.444; O 0.294 1.382 -1.855; C -0.848 -0.629 -2.278; H -1.242 -1.551 -1.882; C -0.885 -0.385 -3.655; C -1.450 -1.367 -4.613; H -1.647 -2.330 -4.150; H -0.771 -1.481 -5.459; H -2.384 -0.955 -5.006; O -0.436 0.688 -4.163; Si 0.003 2.269 -3.311; I 1.787 2.480 -5.011; I -2.344 2.975 -3.757; I 0.642 4.382 -2.016"}}, {"species": "SiI2OC(CH3)(CHC(CH3)(O))", "spin_in_ωB97M-V": "doublet", "in_PBE0-D3(BJ)": {"bond_lengths_Å": {"C–H": [1.08, 1.09], "C–C": [1.38, 1.48], "C–O": [1.38], "Si–O": [1.64], "Si–I": [2.4, 2.42]}, "further_contact_that_closes_a_ring_Å": {"Si–O": 1.64}, "atoms_Å": "C 0.000 0.000 0.000; H -0.175 1.081 0.017; H 0.833 -0.199 0.682; H -0.889 -0.503 0.379; C 0.319 -0.461 -1.366; O 1.457 0.120 -1.887; C -0.399 -1.380 -2.106; H -1.283 -1.800 -1.644; C -0.089 -1.819 -3.378; C -0.843 -2.814 -4.166; H -1.693 -3.190 -3.599; H -1.211 -2.377 -5.100; H -0.203 -3.660 -4.440; O 1.020 -1.328 -4.037; Si 1.715 0.054 -3.502; I 4.077 -0.011 -3.936; I 0.666 1.960 -4.574"}}, {"species": "I", "spin_in_ωB97M-V": "doublet"}, {"species": "CH3C(O)CHCCH2", "spin_in_ωB97M-V": "singlet", "in_PBE0-D3(BJ)": {"bond_lengths_Å": {"C–H": [1.08, 1.09], "C–C": [1.3, 1.31, 1.48, 1.5], "C–O": [1.21]}, "atoms_Å": "C 0.000 0.000 0.000; H 0.702 -0.449 0.694; H 0.006 -0.351 -1.026; C -0.824 0.923 0.386; C -1.644 1.864 0.771; H -2.629 1.617 1.155; C -1.323 3.312 0.723; C 0.025 3.719 0.200; H 0.817 3.267 0.800; H 0.158 3.363 -0.823; H 0.109 4.803 0.230; O -2.141 4.119 1.101"}}, {"species": "SiI3OH", "spin_in_ωB97M-V": "singlet", "in_PBE0-D3(BJ)": {"bond_lengths_Å": {"O–H": [0.96], "Si–O": [1.63], "Si–I": [2.42, 2.44]}, "atoms_Å": "O 0.000 0.000 0.000; H 0.143 0.934 0.163; Si 1.145 -0.801 -0.834; I 1.426 0.174 -3.047; I 3.279 -0.700 0.334; I 0.362 -3.080 -0.995"}}, {"species": "CH3CCC(CH3)O", "spin_in_ωB97M-V": "singlet", "in_PBE0-D3(BJ)": {"bond_lengths_Å": {"C–H": [1.09], "C–C": [1.2, 1.45, 1.5], "C–O": [1.21]}, "atoms_Å": "C 0.000 0.000 0.000; H 0.691 0.000 0.846; H -0.828 0.668 0.247; H -0.394 -1.011 -0.119; C 0.674 0.449 -1.198; C 1.239 0.847 -2.184; C 1.915 1.302 -3.381; C 2.097 0.265 -4.452; H 1.124 -0.126 -4.758; H 2.669 -0.577 -4.058; H 2.612 0.703 -5.305; O 2.301 2.442 -3.495"}}, {"species": "SiIOC(CH3)(CHC(CH3)(O))", "spin_in_ωB97M-V": "singlet", "in_PBE0-D3(BJ)": {"bond_lengths_Å": {"C–H": [1.08, 1.09], "C–C": [1.39, 1.48], "C–O": [1.28], "Si–O": [1.8], "Si–I": [2.6]}, "further_contact_that_closes_a_ring_Å": {"Si–O": 1.8}, "atoms_Å": "C 0.000 0.000 0.000; H 0.632 0.087 0.885; H 0.318 0.707 -0.762; H -1.022 0.237 0.310; C 0.017 -1.401 -0.489; O -0.168 -2.298 0.410; C 0.219 -1.705 -1.829; H 0.365 -0.901 -2.533; C 0.317 -3.017 -2.271; C 0.615 -3.343 -3.687; H 1.399 -4.100 -3.733; H -0.284 -3.785 -4.127; H 0.902 -2.466 -4.262; O 0.158 -4.028 -1.497; Si -0.565 -4.038 0.155; I -2.991 -3.592 -0.666"}}, {"species": "I2", "spin_in_ωB97M-V": "singlet", "in_PBE0-D3(BJ)": {"bond_lengths_Å": {"I–I": [2.65]}, "atoms_Å": "I 0.000 0.000 0.000; I 1.816 1.906 -0.337"}}], "relaxed_again_in_plane_waves": {"method": "From the same search, relaxed in rev-vdW-DF2 with the spin held, and with vibrations by finite differences. Its entropy is harmonic, at 1 bar, with softer modes raised to 50 cm⁻¹.", "species": [{"species": "SiI3OC(CH3)(CHC(CH3)(O))", "in_rev-vdW-DF2": {"spin": "singlet", "entropy_at_298_K_J_per_mol_K": 553, "wavenumbers_cm⁻¹_(imaginary_as_negative)": "25 36 41 79 85 100 102 112 141 153 167 189 243 271 347 399 417 430 491 529 594 637 686 789 942 948 1003 1007 1016 1021 1160 1289 1340 1353 1358 1411 1413 1425 1434 1518 1564 2949 2954 3008 3013 3063 3064 3134"}}]}, "run_times": ["search over shapes, conformers and spins, with the learned potential OrbMol-v2, 7 runs (2 to 18 atoms): 8 to 195 s each on 4 vCPUs (AMD EPYC, Intel Xeon).", "rev-vdW-DF2 relaxations and vibrations in plane waves, in the DFT code (18 atoms): 1,103 s on 16 vCPUs (AMD EPYC).", "single points in four functionals in plane waves, in the DFT code, 4 runs (18 atoms): 83 to 156 s each on 16 vCPUs (AMD EPYC).", "PBE0-D3(BJ) relaxations and vibrations, in the DFT code (18 atoms): 326 s on 16 vCPUs (AMD EPYC).", "single points in four functionals, with PBE0's charges and bond orders, in the DFT code, 3 runs (18 atoms): 101 to 219 s each on 16 vCPUs (AMD EPYC, Intel Xeon).", "survey of the ways to fall apart, with the learned potential OrbMol-v2 (18 atoms): 137 s on 4 vCPUs (AMD EPYC).", "PBE0 single points without and with spin–orbit coupling, in the DFT code, 5 runs (16 to 18 atoms): 18 to 251 s each on 8 vCPUs (AMD EPYC).", "CCSD(T) in a triple-zeta basis, and MP2 in a quadruple-zeta one, in the DFT code, 4 runs (17 to 18 atoms): 33 to 63 s each on one H200.", "PBE0-D3(BJ) relaxations and vibrations, in the DFT code, 2 runs (16 to 17 atoms): 256 to 1,586 s each on 8 vCPUs (AMD EPYC).", "single points in four functionals, with PBE0's charges and bond orders, in the DFT code, 2 runs (16 to 17 atoms): 156 to 216 s each on 8 vCPUs (AMD EPYC).", "single points in four functionals in plane waves, in the DFT code, 7 runs (1 to 17 atoms): 76 to 297 s each on 8 vCPUs (AMD EPYC).", "PBE0-D3(BJ) relaxations and vibrations, in the DFT code, 5 runs (1 to 12 atoms): 8 to 673 s each on 4 vCPUs (AMD EPYC).", "single points in four functionals, with PBE0's charges and bond orders, in the DFT code, 5 runs (1 to 12 atoms): 8 to 130 s each on 4 vCPUs (AMD EPYC).", "PBE0 single points without and with spin–orbit coupling, in the DFT code, 5 runs (1 to 12 atoms): 5 to 11 s each on 4 vCPUs (AMD EPYC).", "CCSD(T) in a triple-zeta basis, and MP2 in a quadruple-zeta one, in the DFT code (1 atoms): 5 s on 4 vCPUs (AMD EPYC).", "search for a saddle point, with the learned potential OrbMol-v2, 3 runs (18 atoms): 258 to 790 s each on 4 vCPUs (AMD EPYC).", "CCSD(T) in a triple-zeta basis, and MP2 in a quadruple-zeta one, in the DFT code, 4 runs (6 to 16 atoms): 21 to 417 s each on 16 vCPUs (AMD EPYC).", "PBE0-D3(BJ) saddle search and vibrations, in the DFT code, 2 runs (18 atoms): 303 to 352 s each on 16 vCPUs (AMD EPYC).", "CCSD(T) in a triple-zeta basis, and MP2 in a quadruple-zeta one, in the DFT code (2 atoms): 7 s on 8 vCPUs (AMD EPYC)."]}